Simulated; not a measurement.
{"formula": "SrRh2Al5", "space_group": "Immm", "property": "plasma frequency and Fermi velocity", "method": {"name": "r²SCAN", "program": "The DFT code and BoltzTraP2 26.3.1", "known_error": "In our tests on 28 metals, its plasma frequencies missed the measured ones by 13% in the median and were mostly too high, most of all in the magnets Fe and FeSn, at 1.7 and 2.6 times the measured."}, "notes": ["BoltzTraP2 interpolated the bands from 645 irreducible k-points. The sums over the Fermi surface are at 300 K, without spin–orbit coupling. The plasma frequency is Drude's, unscreened. All electrons are taken to have one mean free path λ, which isn't calculated. Correlations that make electrons heavier are left out."], "values": {"plasma_frequency_eV": 4.89, "rms_fermi_velocity_1e5_m_per_s": 6.32, "resistivity_times_mean_free_path_1e-16_ohm_m2": 13.4, "lowest_plasma_frequency_eV": 4.02, "highest_plasma_frequency_eV": 5.77, "resistivity_times_mean_free_path_along_best_axis_1e-16_ohm_m2": 9.77, "resistivity_times_mean_free_path_along_worst_axis_1e-16_ohm_m2": 18.9}, "structure": {"cell": {"a": 4.053, "b": 7.301, "c": 10.083}, "sites": [["Sr", "2a", 0, 0, 0], ["Rh", "4j", 0.5, 0, 0.266], ["Al", "2d", 0.5, 0, 0.5], ["Al", "8l", 0, 0.1889, 0.339]], "relaxed_in": "r²SCAN", "starting_structure": "a calculated one from the Alexandria database"}, "ground_state": {"method": "r²SCAN", "program": "dft", "energy_above_hull_meV_per_atom": 42, "magnetic_order": "none"}, "notes_on_the_results": {"notes": ["The plasma frequency is 5.77 eV along a, 4.72 along c and 4.02 along b, with a root mean square of 4.89. On their own k-mesh, these sums have 0.43 states per eV and atom at the Fermi level.", "The resistivity times λ is 9.77 × 10⁻¹⁶ Ω m² along a, 14.5 along c and 18.9 along b, with a harmonic mean of 13.4."]}, "run_times": {"this_property": ["r²SCAN single point with band energies (8 atoms, 288 k-points, bands at 98 k-points): 11 s on 4 vCPUs (AMD EPYC).", "r²SCAN single point with band energies, 4 runs (8 atoms, 288 k-points): from 8 s (bands at 244 k-points) to 16 s (bands at 320 k-points) on 16 vCPUs (AMD EPYC), summing to 48 s.", "BoltzTraP2, band interpolation and Boltzmann transport, 3 runs (8 atoms, 6 bands): from 6 s (98 irreducible k-points) to 10 s (645 irreducible k-points) on 4 vCPUs (AMD EPYC), summing to 22 s.", "Together these used 15 vCPU-minutes."]}}